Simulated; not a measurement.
{"formula": "GaAlN2", "space_group": "I-42d", "property": "point defect", "of": {"defect": "Si on Ga's site"}, "method": {"name": "r²SCAN supercell at one k-point, searched from several starting structures in PBEsol, corrected for its size, and set against HSE06's band edges", "program": "VASP 6.6.1, with our DFT code for the band edges and the permittivity, and pydefect 0.10.1 for the correction", "known_error": "Twenty donors' levels were 0.15 eV from measured ones on average, but the seven deeper than 0.1 eV were 0.4 off and the worst 1.4; formation energies were 0.5 eV off for Schottky and Frenkel pairs, nearly all in halides, and a like calculation of neutral oxygen vacancies was 0.8 eV off."}, "notes": ["Charges from +1 to −1 were calculated, in a supercell of 80 atoms whose images lie 9.9 Å apart. There, at one mean-value k-point, away from Γ, VASP relaxed eight defect structures with PBEsol, and then, with r²SCAN, the best at each charge that the defect held. A relaxation stops, often at its first step in the second functional, once it is predicted to gain under 4 meV more in the first or 8 meV in the second, and that gain is counted. One that runs out of steps may have up to 50 meV left. The size correction (after Kumagai and Oba) uses a static permittivity of 8.9.", "The remaining notes are on the crystal's structure and ground state.", "The gap in r²SCAN is typically 20 to 30% too narrow, by our tests."], "caution": "Some of these results are doubtful; see the notes after them.", "values": {"host_band_gap_eV": 4.23, "stable_charges": [1, 0], "transition_levels": [{"charges": "+1/0", "above_valence_band_eV": 4.18, "below_conduction_band_eV": 0.05, "kind": "shallow donor"}], "formation_energy_with_fermi_level_at_valence_band_top_eV": {"+1": -2.51, "0": 1.67}, "formation_energy_with_fermi_level_in_mid_gap_eV": -0.4, "growth_for_these_energies": {"favours_the_defect": "most", "chemical_potentials_from_elements_at_0_K_eV": {"Si": -1.25, "Ga": 0.0}, "in_equilibrium_with": ["the phases into which the crystal would decompose, in its place", "elemental Ga", "solid AlN from the Materials Project", "solid Si₃N₄ from the Materials Project"]}}, "structure": {"cell": {"a": 4.432, "c": 8.871}, "sites": [["Ga", "4a", 0, 0, 0], ["Al", "4b", 0, 0, 0.5], ["N", "8d", 0.2626, 0.25, 0.125]], "relaxed_in": "r²SCAN", "starting_structure": "a calculated one from the Alexandria database"}, "ground_state": {"method": "r²SCAN", "program": "our DFT code", "energy_above_hull_meV_per_atom": 14, "magnetic_order": "none"}, "notes_on_the_results": {"notes": ["Aligned by the mean electrostatic potential, HSE06's valence-band top lies 0.62 eV below r²SCAN's, and its conduction-band bottom 0.17 eV above r²SCAN's, whose gap is 3.43 eV with the supercell's settings. Unless it is said below, a deep level stays put while those edges move, so its depth changes by that edge's shift.", "The level (+1/0) is shallow: no deeper state of its electron was found by a search that began in PBEsol, and a hydrogen-like model with a calculated band mass of 0.26 free-electron masses binds it by roughly 0.046 eV.", "At a charge of +1, it has 4 N at 1.78 Å, where Ga had 4 N at 1.95 Å.", "These energies put the crystal 14 meV per atom above its competing phases of other formulas, which is within the functional's error, so it is taken as level with them, which narrows the chemical potentials' range or fixes them.", "At a charge of −1 the extra electrons spread widely from each of the search's usual starting structures that settled in PBEsol, whose conduction band lies too low. So three distorted starting structures were relaxed again at a k-point where that band lies 1.01 eV higher. The lowest structure that kept those electrons localised was relaxed in r²SCAN at the usual k-point, and kept them there too.", "With the Fermi level at the valence-band top, the formation energy is 7.14 eV at a charge of −1. By these runs that charge is never stable, and in a larger cell the defect may not keep it.", "N₂ is taken as no richer than at 1000 K and 1 bar, and all else is at 0 K. With the Fermi level less than 2.51 eV above the valence-band top its energy is below zero, so it would form until it had pushed the Fermi level back.", "Only the nearest neighbours are listed, so longer bonds may be left out. HSE06 often makes so wide a gap too narrow, by a few tenths of an eV or, in the widest, by over 2 eV, so levels may lie further from one edge or both than is given, and one just inside the true gap may be missed. The edges' error also passes into the formation energies of charged states, and of those with a shallow or localised carrier.", "The remaining notes are on the crystal's structure and ground state.", "Another structure of this formula, one from the Materials Project in space group P3m1, lies 6 meV per atom below the crystal."]}, "run_times": {"this_property": ["Our DFT code, r²SCAN single point (8 atoms, 5×5×5 k-mesh): 5 s on 4 vCPUs (AMD EPYC).", "Our DFT code, HSE06 single point with band energies (8 atoms, 75 k-points, bands at 1 k-point): 14 s on 16 vCPUs (AMD EPYC).", "Our DFT code, r²SCAN single point with band energies (8 atoms, 245 k-points, bands at 4 k-points): 5 s on 4 vCPUs (AMD EPYC).", "Our DFT code, r²SCAN DFPT Γ-point phonons, permittivity and Born charges with their ground state (8 atoms, 5×5×5 k-mesh, further k-points of its own for the field's response): 22 s on 4 vCPUs (AMD EPYC).", "pydefect, finite-size charge corrections, 11 runs: 2 to 3 s each on 4 vCPUs, summing to 24 s.", "Its runs, timed or not, include those on the perfect crystal, and any on an element, but not those behind its hull of competing phases."]}}